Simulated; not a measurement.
{"formula": "Sc4RhCu2Zn", "space_group": "R-3m", "property": "optical response and colour of a metal", "method": {"name": "r²SCAN", "program": "dft", "known_error": "In our tests on 21 metals, its reflectance near 633 nm missed the measured one by 4 percentage points in the median, but by 19 to 28 in copper, TiN and AuAl₂, and in an earlier test by 38 in VN."}, "notes": ["The spectrum is that of independent particles, without local fields or spin–orbit coupling. The free electrons' damping isn't calculated, but taken as 0.1 eV. The transitions between bands are smeared by 0.1 eV, and their lifetimes, which would smooth peaks and dips, are left out.", "A reflectance is a flat surface's at normal incidence, and the colour is that of its mirror reflection in daylight. They and ε are means over polarisations. The film is free-standing and has that mean ε, and the sunlight is AM1.5G. The sphere is far smaller than the wavelength, and a value for a range is a mean over photon energy. The dip is the lowest clear local minimum from 390 to 750 nm, and its place is only rough.", "r²SCAN puts the filled d bands of Cu too high, so any transitions from them begin too low, in a true metal by some tenths of an eV.", "The lowest plasmon is taken as the first energy at which ε₁ rises through zero with an ε₂ under 2, or under 5 if that zero is sharp. The strongest peak of energy loss can lie far higher. Over 8 eV ε₁ often grazes zero, so the plasmon can be many eV wide, and another zero could have counted. Its energy hasn't been tested against measurement."], "structure": {"cell": {"a": 4.603, "c": 22.548}, "sites": [["Sc", "6c", 0, 0, 0.1218], ["Sc", "6c", 0, 0, 0.3724], ["Rh", "3a", 0, 0, 0], ["Cu", "6c", 0, 0, 0.2471], ["Zn", "3b", 0, 0, 0.5]], "relaxed_in": "r²SCAN", "starting_structure": "a calculated one from the Alexandria database"}, "values": {"unscreened_plasma_energy_of_free_electrons_eV": 4.46, "least_unscreened_plasma_energy_over_polarisations_eV": 4.21, "polarisation_of_plasmon_and_onset": "none, as they are those of the mean ε", "lowest_plasmon_eV": 13.11, "interband_onset_eV": null, "reflectance_percent": {"450 nm": 36, "550 nm": 42, "633 nm": 46, "650 nm": 47}, "permittivity_at_633_nm": {"ε1": -1.8, "ε2": 10}, "dip_in_reflectance": {"wavelength_nm": 420, "reflectance_percent": 35}, "interband_ε2": {"0.5 eV": 99, "0.75 eV": 34, "1 eV": 17, "1.25 eV": 13, "1.5 eV": 10, "2 eV": 9.8, "3 eV": 8.6, "5 eV": 10}, "plasmonic_quality_−ε1/ε2_at_633_nm": 0.17, "colour_CIELAB": {"L*": 71, "a*": 2, "b*": 7, "C*": 7}, "sunlight_absorbed_by_an_opaque_piece_percent": 42, "daylight_through_a_10_nm_film_percent": 42, "width_of_hyperbolic_range_eV": 0.0, "absorption_of_a_small_sphere_in_water_um2_per_um3": {"400 to 700 nm": 23, "700 to 1350 nm": 8.7}, "mean_interband_ε2_from_800_to_2500_nm": 27}, "ground_state": {"method": "r²SCAN", "program": "dft", "energy_above_hull_meV_per_atom": 2, "magnetic_order": "none"}, "notes_on_the_results": {"notes": ["The free electrons' plasma energy is 4.46 eV (4.6 across c and 4.2 along c). The mean ε₁ first rises through zero at 2.33 eV, but with an ε₂ of 9.0 that is too damped to count as a plasmon. The lowest zero that is sharp, or has little loss, is the plasmon at 13.11 eV.", "Up to 8 eV, the mean ε₂ of the transitions between bands has a local peak of 12 at 4.4 eV. It is already over 1 at 0.3 eV, the lowest energy that is looked at, so no onset is given. A clear window, in which it stays under 1 just above the plasmon, is looked for only where the plasmon lies under 5 eV.", "At 633 nm, depending on the polarisation, it reflects 45% across c and 49% along c, a contrast of 4 points.", "The absorption of a small sphere of it in water has no strong, clear peak between 0.5 and 5 eV, but rises to 47 μm² per μm³ by 5 eV. The sphere's plasmon needs ε₁ near −3.5 and a small ε₂.", "From 4.55 eV to 5.07 eV, ε₁ is negative for one polarisation and positive for another, and that is the widest of several such stretches. But to count as hyperbolic it has to be larger in size than ε₂ in both, and no such range is 0.05 eV wide. Within that stretch it comes nearest at 4.93 eV, where ε is 0.71 + 10i across c and −0.70 + 9.8i along c."]}, "run_times": {"this_property": ["r²SCAN single point with independent-particle optics (8 atoms, 500 k-points, 124 bands, k·p interpolation between the k-points): 70 s on 4 vCPUs (AMD EPYC)."]}}